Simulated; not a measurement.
{"material": "amorphous Ti₅₈Nb₄₂ oxide", "family": "optical oxide films and glasses", "design": {"base": "Ti", "second": "Nb", "second_percent": 42, "third": null, "third_percent": 0, "fourth": null, "fourth_percent": 0}, "nominal_atomic_percent": {"Nb": 13.08, "O": 68.85, "Ti": 18.07}, "method": "One cell of this glass, which learned potentials quenched from the melt and DFT then relaxed. One cell's values scatter about the glass's. Springs kept the hot anions from pairing. So fast a quench leaves more disorder than a real glass has, and the composition may really crystallise or unmix. VASP then calculated the cells in r²SCAN+rVV10 at one k-point, without spin. A cell counts as relaxed if no force is over 0.15 eV/Å. A learned potential proposes how the ions follow a strain or a field, and directions in which it slides are pinned. That can leave one cell's modulus a fifth too high. The moduli are Voigt's averages, an upper bound. Neighbours are counted within 1.32 times the cation's usual distance to its three nearest anions, and their means are over the cations. The mean bond length averages each kind of bond's median. The formation energy is from the elements' crystals and molecules, whose runs had their own cutoff and k-meshes, with no correction. The electrons' responses are plain r²SCAN's. The spectrum is of independent electrons on a finer mesh, with the empty bands raised by HSE06's shift. Tauc's line is fitted where α is 30,000 to 200,000 per cm, and no gap is given where it ends well below the cells' lowest transitions. The index is at 633 nm, from ε∞ in a finite field, with that spectrum's dispersion.", "check_against_measurements": {"summary": "Against measurements on dense films and bulk glasses of oxides and oxynitrides, this method's mean error, and its root-mean-square error in a change, were: density 1% low and 5% (45 cases); Young's modulus 18% low and 21% (29 cases); index 1% high and 3% (34 cases); dielectric constant κ 3% low and 37% (76 cases); Tauc gap 13% low and 23% (31 cases, and 1 with no value). Over amorphous materials of all sorts, they were 1% high and 2% for 50 bond lengths, and 1% high and 13% for 53 coordination numbers. No formation energy or thermal conductivity was compared.", "properties": {"density": {"bar": "met", "least_change_taken_as_resolved": "12%"}, "Young's modulus": {"bar": "missed, with an error in a change of 21% (23% among films), against a bar of 11% and 64% for predicting no change", "least_change_taken_as_resolved": "26%"}, "refractive index": {"bar": "missed, with an error in a change of 4.1% among films, against a bar of 3.5% and 19% for predicting no change", "least_change_taken_as_resolved": "7%"}, "dielectric constant κ": {"bar": "missed, with an error in a change of 37% (45% among films), against a bar of 15% and 90% for predicting no change", "least_change_taken_as_resolved": "57%"}, "Tauc gap": {"bar": "missed, with an error in a change of 23%, against a bar of 9% and 39% for predicting no change", "least_change_taken_as_resolved": "26%"}, "mean bond length": {"bar": "missed, with an error in a change of 2.7% among films, against a bar of 2% and 22% for predicting no change", "least_change_taken_as_resolved": "4%"}, "mean coordination number": {"bar": "missed, with an error in a change of 13% (15% among films), against a bar of 10% and 69% for predicting no change", "least_change_taken_as_resolved": "17%"}}}, "atoms_in_the_cell": {"Nb": 14, "O": 71, "Ti": 18}, "density_g_per_cm3": 3.969, "youngs_modulus_gpa": 87.3, "mean_coordination": 5.5, "mean_bond_length_angstrom": 1.947, "formation_energy_ev_per_atom": -3.063, "bulk_modulus_gpa": 75.103, "shear_modulus_gpa": 33.416, "failures": [], "structure_from_the_learned_potential": {"cubic_cell_side_angstrom": 11.1, "positions_angstrom": {"Nb": [[3.144, 2.557, 1.115], [2.733, 10.062, 10.962], [5.021, 9.723, 3.866], [10.955, 10.611, 5.85], [6.176, 1.806, 11.073], [5.024, 4.337, 9.322], [0.18, 3.805, 2.684], [10.789, 9.602, 8.877], [4.796, 5.932, 2.198], [0.453, 3.742, 10.053], [0.258, 6.632, 4.875], [0.496, 3.293, 6.342], [8.187, 4.233, 8.615], [7.923, 3.271, 5.746]], "O": [[3.28, 10.66, 6.816], [7.831, 0.325, 2.974], [0.302, 10.694, 2.398], [4.796, 8.565, 5.237], [5.573, 0.236, 4.567], [3.882, 3.794, 8.079], [5.711, 8.129, 9.552], [3.308, 6.86, 1.194], [8.282, 4.806, 4.701], [8.743, 9.619, 1.287], [2.082, 6.73, 5.33], [6.481, 10.976, 0.314], [7.176, 2.882, 1.273], [0.07, 3.073, 4.408], [10.934, 3.165, 0.784], [4.528, 5.373, 6.16], [0.892, 9.415, 7.283], [1.834, 9.012, 1.107], [10.46, 8.006, 5.468], [7.523, 9.847, 5.473], [9.503, 1.067, 1.22], [1.354, 5.233, 2.104], [1.076, 7.807, 3.237], [4.578, 3.338, 4.305], [3.893, 10.401, 9.16], [4.519, 9.418, 0.239], [9.766, 10.817, 4.447], [4.314, 6.609, 3.759], [1.317, 10.126, 4.802], [0.094, 5.132, 6.116], [9.328, 3.62, 7.152], [0.275, 5.511, 10.09], [8.9, 5.895, 9.04], [4.862, 1.936, 6.655], [1.443, 10.216, 9.533], [4.969, 1.781, 1.742], [8.257, 7.037, 2.66], [6.009, 10.31, 7.623], [2.28, 3.337, 5.973], [6.809, 3.398, 9.723], [10.098, 10.913, 10.025], [1.842, 2.652, 2.401], [2.164, 3.387, 10.806], [9.001, 5.134, 0.798], [0.723, 3.183, 8.282], [4.142, 4.177, 1.883], [7.697, 7.888, 7.528], [6.294, 9.052, 2.679], [8.302, 1.425, 6.025], [2.826, 0.747, 0.475], [6.992, 2.489, 4.183], [5.876, 7.025, 1.035], [4.199, 5.736, 10.141], [6.487, 4.907, 2.743], [8.113, 7.515, 10.881], [3.398, 10.056, 3.013], [10.876, 7.232, 0.897], [9.502, 3.42, 9.871], [10.368, 8.015, 9.498], [4.633, 3.011, 10.707], [2.839, 8.177, 9.855], [9.589, 10.146, 7.362], [8.065, 1.532, 10.493], [10.418, 5.548, 3.46], [0.194, 1.237, 6.368], [6.81, 3.815, 7.088], [3.448, 7.865, 7.321], [5.568, 0.961, 9.378], [7.682, 9.908, 9.453], [6.493, 5.625, 8.772], [9.317, 3.44, 2.566]], "Ti": [[9.533, 10.873, 2.473], [4.111, 3.554, 6.08], [7.438, 8.107, 1.563], [8.496, 10.869, 10.866], [2.696, 9.345, 7.948], [5.756, 10.146, 9.844], [5.741, 3.115, 2.949], [8.509, 5.186, 2.906], [7.711, 9.651, 7.209], [1.572, 9.666, 3.051], [3.83, 6.965, 5.743], [8.991, 2.836, 0.656], [4.662, 0.443, 7.606], [4.241, 7.523, 10.691], [7.302, 7.241, 9.154], [9.733, 6.446, 10.852], [1.4, 7.01, 1.612], [7.448, 0.455, 4.669]]}}, "structure_relaxed_by_dft": {"cubic_cell_side_angstrom": 11.133, "positions_angstrom": {"Nb": [[3.164, 2.582, 1.113], [2.746, 10.104, 10.999], [5.045, 9.737, 3.908], [10.98, 10.64, 5.862], [6.2, 1.811, 11.121], [5.058, 4.345, 9.348], [0.188, 3.817, 2.693], [10.817, 9.651, 8.915], [4.828, 5.944, 2.201], [0.454, 3.745, 10.081], [0.26, 6.651, 4.868], [0.489, 3.303, 6.364], [8.221, 4.237, 8.646], [7.95, 3.288, 5.762]], "O": [[3.314, 10.658, 6.84], [7.851, 0.316, 2.976], [0.291, 10.683, 2.381], [4.837, 8.577, 5.288], [5.585, 0.24, 4.577], [3.905, 3.873, 8.085], [5.73, 8.148, 9.577], [3.314, 6.845, 1.171], [8.3, 4.81, 4.702], [8.766, 9.653, 1.279], [2.1, 6.708, 5.271], [6.504, 11.012, 0.331], [7.203, 2.902, 1.28], [0.049, 3.101, 4.408], [10.964, 3.193, 0.78], [4.542, 5.39, 6.129], [0.892, 9.47, 7.324], [1.871, 9.034, 1.111], [10.535, 8.051, 5.472], [7.537, 9.904, 5.513], [9.528, 1.091, 1.244], [1.367, 5.268, 2.207], [1.065, 7.837, 3.229], [4.611, 3.333, 4.327], [3.896, 10.435, 9.199], [4.538, 9.436, 0.236], [9.806, 10.847, 4.442], [4.338, 6.671, 3.738], [1.311, 10.152, 4.812], [0.099, 5.142, 6.11], [9.353, 3.629, 7.166], [0.256, 5.506, 10.126], [8.936, 5.902, 9.086], [4.845, 1.939, 6.704], [1.434, 10.244, 9.589], [4.997, 1.794, 1.749], [8.262, 7.067, 2.642], [6.017, 10.328, 7.675], [2.279, 3.341, 5.992], [6.843, 3.404, 9.758], [10.103, 10.974, 10.034], [1.83, 2.658, 2.376], [2.17, 3.397, 10.84], [9.016, 5.141, 0.79], [0.697, 3.196, 8.296], [4.144, 4.182, 1.883], [7.73, 7.933, 7.568], [6.323, 9.088, 2.708], [8.321, 1.433, 6.034], [2.871, 0.742, 0.495], [7.028, 2.495, 4.191], [5.881, 7.073, 1.053], [4.287, 5.745, 10.207], [6.496, 4.918, 2.752], [8.118, 7.523, 10.916], [3.416, 10.031, 3.052], [10.926, 7.222, 0.899], [9.531, 3.42, 9.891], [10.363, 8.07, 9.554], [4.652, 2.996, 10.719], [2.862, 8.2, 9.867], [9.619, 10.171, 7.38], [8.092, 1.542, 10.53], [10.404, 5.586, 3.461], [0.188, 1.246, 6.353], [6.828, 3.812, 7.111], [3.395, 7.867, 7.308], [5.59, 0.951, 9.428], [7.689, 9.952, 9.492], [6.532, 5.63, 8.795], [9.348, 3.471, 2.567]], "Ti": [[9.557, 10.904, 2.48], [4.115, 3.567, 6.095], [7.444, 8.153, 1.564], [8.516, 10.911, 10.911], [2.702, 9.352, 7.977], [5.773, 10.172, 9.879], [5.774, 3.114, 2.959], [8.544, 5.217, 2.909], [7.734, 9.695, 7.251], [1.575, 9.682, 3.071], [3.835, 6.981, 5.725], [9.02, 2.863, 0.657], [4.669, 0.434, 7.645], [4.256, 7.549, 10.729], [7.325, 7.256, 9.183], [9.754, 6.474, 10.889], [1.423, 7.023, 1.619], [7.461, 0.469, 4.677]]}}, "run_times": ["melt and quench on the learned potential PET-MAD-S 1.6 (with VASP's single points, to correct its pressure), 6 runs (96 to 103 atoms): 5,205 to 8,844 s each on 4 vCPUs (AMD EPYC).", "r²SCAN+rVV10 relaxation in VASP, 6 runs (96 to 103 atoms): 437 to 2,668 s each on 16 vCPUs (AMD EPYC).", "r²SCAN response to a field in VASP, 4 runs (96 to 103 atoms): 1,576 to 2,802 s each on 16 vCPUs (AMD EPYC, Intel Xeon).", "r²SCAN+rVV10 force constants in VASP, 4 runs (96 to 103 atoms): 619 to 1,381 s each on 16 vCPUs (AMD EPYC, Intel Xeon).", "r²SCAN+rVV10 elastic constants in VASP, 5 runs (96 to 103 atoms): 1,448 to 2,903 s each on 16 vCPUs (AMD EPYC).", "HSE06 levels in VASP, 4 runs (96 to 103 atoms): 172 to 397 s each on 16 vCPUs (AMD EPYC, Intel Xeon).", "r²SCAN optical spectrum in VASP, 4 runs (96 to 103 atoms): 632 to 1,243 s each on 16 vCPUs (AMD EPYC, Intel Xeon).", "r²SCAN+rVV10 elastic constants in VASP, with no result: 960 s on 16 vCPUs (AMD EPYC)."]}